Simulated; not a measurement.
{"formula": "Sc5Pt9Si7", "space_group": "P-6", "property": "relaxed structure and formation energy", "method": {"name": "r²SCAN", "program": "our DFT code", "known_error": "On alloys and other crystals with few anions or none in our tests, it missed measured formation enthalpies by 0.05 eV per atom and volumes by 1.5% on average. Its competing phases and elements may have used one too. Put on one zero, their energies agreed within 0.13 meV per atom in nine of ten, but about one magnetic run in fifty ended in another state."}, "notes": ["A learned potential took the relaxation's first steps, and DFT finished it. No distortion of lower symmetry was looked for, except any that an order of spins or orbitals brings, so the crystal may be unstable against one.", "The values with spin–orbit coupling rest on a further run, with no atom moved. All the others leave it out. In our tests on six compounds, our DFT code and VASP differed by 0.01 eV per atom on average in the coupling's effect on the formation energy.", "The hull is built from a list of measured and predicted phases of these elements, in the same method. Most of those were relaxed by a learned potential and then loosely by DFT, which in a few left the potential's cell as it was.", "In our tests the cohesive energies of 22 transition metals missed by 0.4 eV per atom on average, and a compound carries its elements' errors in proportion.", "The states at the Fermi level are averaged over about 0.1 eV.", "A label such as Sc1 counts that element's sites, in the structure's order.", "The formation energy is relative to hcp Sc (ferromagnetic in r²SCAN, unlike the real metal; the moments lower it by about 40 meV per atom), fcc Pt and diamond Si.", "Our list of phases has no other structure of this formula, so none was compared."], "structure": {"cell": {"a": 9.96, "c": 3.898}, "sites": [["Sc", "1a", 0, 0, 0], ["Sc", "1d", "1/3", "2/3", 0.5], ["Sc", "3j", 0.4366, 0.2082, 0], ["Pt", "3j", 0.1168, 0.7309, 0], ["Pt", "3k", 0.0171, 0.2497, 0.5], ["Pt", "3k", 0.505, 0.4564, 0.5], ["Si", "1f", "2/3", "1/3", 0.5], ["Si", "3j", 0.0932, 0.4772, 0], ["Si", "3k", 0.2387, 0.221, 0.5]], "relaxed_in": "r²SCAN", "before_relaxation": {"source": "a calculated one from the Materials Project", "space_group": "P-6", "cell": {"a": 9.971, "c": 3.899}, "sites": [["Sc", "1a", 0, 0, 0], ["Sc", "1d", "1/3", "2/3", 0.5], ["Sc", "3j", 0.4365, 0.2079, 0], ["Pt", "3j", 0.1169, 0.7308, 0], ["Pt", "3k", 0.0172, 0.2496, 0.5], ["Pt", "3k", 0.5054, 0.4564, 0.5], ["Si", "1f", "2/3", "1/3", 0.5], ["Si", "3j", 0.0934, 0.4772, 0], ["Si", "3k", 0.2391, 0.2213, 0.5]]}}, "values": {"formation_energy_eV_per_atom": -1.187, "energy_above_hull_meV_per_atom": 0, "cohesive_energy_eV_per_atom": 6.14, "band_gap_eV": 0.0, "states_at_fermi_level_per_eV_per_atom": 0.16, "unenhanced_sommerfeld_coefficient_mJ_per_K2_per_mol_of_atoms": 0.38, "density_g_per_cm3": 10.8, "volume_Å3_per_atom": 15.94, "magnetic_order": "none", "formation_energy_with_spin_orbit_eV_per_atom": -1.169, "band_gap_with_spin_orbit_eV": 0.0, "states_at_fermi_level_with_spin_orbit_per_eV_per_atom": 0.17, "dimensions_of_bonding": 3, "is_polar": false, "nearest_neighbours_Å": {"Pt–Si": 2.34, "Sc–Si": 2.78}, "neighbours": {"Sc1": "6 Si at 3.01 Å and 9 Pt (6 at 3.10 and 3 at 3.41 Å)", "Sc2": "6 Si at 2.93 Å and 9 Pt (6 at 3.20 and 3 at 3.30 Å)", "Sc3": "5 Si (3 at 2.78 and 2 at 2.82 Å), 7 Pt at 2.90 to 3.03 Å and 2 Sc at 3.44 Å", "Pt1": "4 Si (1 at 2.34, 1 at 2.42 and 2 at 2.47 Å), 4 Pt (2 at 2.86 and 2 at 2.92 Å) and 4 Sc (1 at 2.98, 2 at 3.20 and 1 at 3.41 Å)", "Pt2": "4 Si (1 at 2.34, 1 at 2.36 and 2 at 2.79 Å, the nearest two 115° apart), 3 Pt (1 at 2.83 and 2 at 2.92 Å) and 4 Sc (2 at 2.90 and 2 at 3.10 Å)", "Pt3": "4 Si (3 at 2.46 and 1 at 2.51 Å), 3 Pt (1 at 2.83 and 2 at 2.86 Å) and 5 Sc (2 at 2.95, 2 at 3.03 and 1 at 3.30 Å) [distorted cuboctahedron]", "Si1": "3 Pt at 2.46 Å and 6 Sc at 2.78 Å", "Si2": "6 Pt (4 at 2.34 to 2.46 and 2 at 2.79 Å) and 3 Sc (1 at 2.78 and 2 at 2.93 Å)", "Si3": "5 Pt at 2.34 to 2.51 Å and 4 Sc (2 at 2.82 and 2 at 3.01 Å)"}, "shortest_distances_of_other_pairs_Å": {"Si–Si": 3.78}, "lowest_mixture_of_other_formulas": [{"formula": "Sc2Pt3Si2", "space_group": "Pbam", "share_of_atoms": 0.667, "formation_energy_eV_per_atom": -1.274, "structure_is_from": "the Materials Project"}, {"formula": "PtSi", "space_group": "Pnma", "share_of_atoms": 0.191, "formation_energy_eV_per_atom": -0.69, "structure_is_from": "the Materials Project"}, {"formula": "ScPtSi", "space_group": "Pnma", "share_of_atoms": 0.143, "formation_energy_eV_per_atom": -1.272, "structure_is_from": "the Materials Project"}], "energy_above_that_mixture_meV_per_atom": -24}, "notes_on_the_results": {"notes": ["The relaxed crystal is itself among the listed phases, one from the Materials Project, and the Materials Project or the COD lists a sample in its space group.", "No lower state came from starting with parallel spins."]}, "run_times": {"relaxation_and_ground_state": ["Our DFT code, r²SCAN single point, 2 runs (21 atoms): 26 s (144 k-points, light settings) and 47 s (54 k-points, spin-polarised) on 4 vCPUs (AMD EPYC).", "Our DFT code, r²SCAN single point, 3 runs (21 atoms): from 13 s to 15 s (both of those: 144 k-points, spin-polarised, light settings) on 16 vCPUs (AMD EPYC), summing to 42 s.", "Our DFT code, r²SCAN relaxation (21 atoms, 160 k-points, 6 steps): 25 s on 16 vCPUs (AMD EPYC).", "Our DFT code, r²SCAN single point with band energies (21 atoms, 160 k-points, bands at 113 k-points): 32 s on 16 vCPUs (AMD EPYC).", "Our DFT code, r²SCAN single point with density of states (21 atoms, 72 k-points, 576-point k-mesh for the density of states): 21 s on 16 vCPUs (AMD EPYC).", "Our DFT code, r²SCAN+SOC single point with density of states (21 atoms, 72 k-points, 576-point k-mesh for the density of states): 72 s on 16 vCPUs (AMD EPYC).", "Together these used 56 vCPU-minutes."]}}